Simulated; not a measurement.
{"formula": "Ti2Ir2BiAs", "space_group": "Pm", "property": "point defect", "of": {"defect": "Ge on As's site", "site": ["As", "1a", 0.9938, 0, 0.5134]}, "method": {"name": "HSE06 supercell at one k-point, with the atoms held where r²SCAN left them after a search in PBEsol, and corrected for its size", "program": "VASP 6.6.1, with our DFT code for the band gap and the permittivities, and pydefect 0.10.1 for the correction"}, "notes": ["This method can miss carriers that trap themselves on low-spin Co in its oxides, so it may miss one on Ir here, and a shallow level may in truth be deep.", "Only the nearest neighbours are listed, so longer bonds may be left out.", "A shallow level's depth isn't the hybrid's own, since the model takes its mass and permittivity from the study in r²SCAN.", "The remaining notes are on the crystal's structure and ground state.", "With spin–orbit coupling a gap in r²SCAN is usually too narrow, so it needn't be nearer the real one than the gap without."], "caution": "Some of these results are doubtful; see the notes after them.", "values": {"host_band_gap_eV": 1.24, "stable_charges": [0, -1], "transition_levels": [{"charges": "0/-1", "above_valence_band_eV": 0.01, "below_conduction_band_eV": 1.23, "kind": "shallow acceptor"}]}, "structure": {"cell": {"a": 10.539, "b": 4.289, "c": 10.606, "beta": 109.55}, "sites": [["Ti", "1a", 0, 0, 0], ["Ti", "1a", 0.2403, 0, 0.7553], ["Ti", "1a", 0.489, 0, 0.5099], ["Ti", "1a", 0.748, 0, 0.2739], ["Ti", "1b", 0.1194, 0.5, 0.3985], ["Ti", "1b", 0.3729, 0.5, 0.1353], ["Ti", "1b", 0.6128, 0.5, 0.8787], ["Ti", "1b", 0.8736, 0.5, 0.635], ["Ir", "1a", 0.0018, 0, 0.7563], ["Ir", "1a", 0.238, 0, 0.5174], ["Ir", "1a", 0.5071, 0, 0.2729], ["Ir", "1a", 0.7437, 0, 0.0078], ["Ir", "1b", 0.1239, 0.5, 0.1172], ["Ir", "1b", 0.3595, 0.5, 0.8732], ["Ir", "1b", 0.604, 0.5, 0.6242], ["Ir", "1b", 0.8728, 0.5, 0.4009], ["Bi", "1a", 0.2441, 0, 0.2622], ["Bi", "1a", 0.4926, 0, 0.0118], ["Bi", "1a", 0.7433, 0, 0.7555], ["Bi", "1b", 0.8746, 0.5, 0.1407], ["As", "1a", 0.9938, 0, 0.5134], ["As", "1b", 0.1202, 0.5, 0.8783], ["As", "1b", 0.3651, 0.5, 0.6342], ["As", "1b", 0.6203, 0.5, 0.39]], "relaxed_in": "r²SCAN", "starting_structure": "a calculated one from the Open Quantum Materials Database"}, "ground_state": {"method": "r²SCAN", "program": "our DFT code", "energy_above_hull_meV_per_atom": 69, "magnetic_order": "none"}, "notes_on_the_results": {"notes": ["Charges from +1 to −1 were calculated, in a supercell of 72 atoms whose images lie 10.5 Å apart. There, at one mean-value k-point, away from Γ, VASP relaxed ten defect structures with PBEsol, and then, with r²SCAN, the best at each charge that the defect held. A relaxation stops, often at its first step in the second functional, once it is predicted to gain under 4 meV more in the first or 8 meV in the second, and that gain is counted. One that runs out of steps may have up to 50 meV left. The size correction (after Kumagai and Oba) uses a static permittivity of 27. Of three sites it is on the one that is lowest at a charge of −1, by 0.08 and 0.10 eV in PBEsol. Its other charges were started only there, and on another site its levels may differ. Of the four sites that As has, only three were calculated.", "VASP then ran HSE06 on two of the defect's structures and on the perfect cell, with the atoms held. Those are the states that were stable in r²SCAN or might become so, and the hybrid hasn't tested any other charge. The valence-band top is the perfect cell's highest level, moved by r²SCAN's step from its k-point to the true top, and the gap of 1.2 eV is HSE06's by our DFT code. These values leave out spin–orbit coupling, which narrows the ground state's gap by 0.12 eV.", "As the Fermi level rises through the gap, the defect's charge goes from 0 to −1. (0/−1) is shallow: no deeper state of its hole was found, and a hydrogen-like model with a calculated band mass of 0.58 free-electron masses binds it by roughly 0.011 eV. No positive state was found to be stable in the gap.", "Counting from the valence-band top, the study from r²SCAN's energies, in the same gap, has (0/−1) shallow, about 0.011 eV from the valence-band top by a hydrogen-like model.", "At a charge of −1, it has 4 Ir at 2.58 Å and 6 Ti at 2.94 to 2.97 Å, where As had 4 Ir at 2.55 to 2.58 Å and 6 Ti at 2.96 to 2.99 Å.", "In HSE06 some of the charge is in a band at a charge of 0, so that state is left out.", "These further numbers aren't settled. A state at a charge of 0 isn't counted, since some of the charge is in a band. If it is counted, then by HSE06's own states, at 0 and −1, (0/−1) lies 0.03 eV inside the valence band. The energy of so spread a hole depends on the cell. At its one k-point, the perfect crystal's highest filled level lies 0.24 eV below the valence-band top, and the hole gains up to 0.10 eV by exchange with itself.", "The remaining notes are on the crystal's structure and ground state.", "The ground state's band edges weren't searched for again with spin–orbit coupling, so its gap with that may be too wide.", "Spin–orbit coupling narrows the gap in r²SCAN little, if at all. In our tests on such compounds of Pb, Bi or Po, that gap was typically 20 to 30% narrower than HSE06's, which may itself be too wide."], "on_the_method": {"known_error": "Only two deep acceptors' levels were checked, which were 0.06 and 0.13 eV deeper than measured."}}, "run_times": {"this_property": ["Our DFT code, r²SCAN single point (24 atoms, 24 k-points): 58 s on 4 vCPUs (Intel Xeon).", "Our DFT code, HSE06 single point with band energies (24 atoms, 48 k-points, bands at 1 k-point): 7.2 min on 32 vCPUs (Intel Xeon).", "Our DFT code, r²SCAN single point with band energies (24 atoms, 48 k-points, bands at 4 k-points): 12 s on 16 vCPUs (AMD EPYC).", "Our DFT code, r²SCAN DFPT Γ-point phonons, permittivity and Born charges with their ground state (24 atoms, 63 k-points, 250-point k-mesh for the density and further k-points of its own for the field's response): 12 min on 16 vCPUs (AMD EPYC).", "pydefect, finite-size charge corrections, 10 runs: 2 to 3 s each on 4 vCPUs (AMD EPYC), summing to 29 s.", "Its runs, timed or not, include those on the perfect crystal, and the semilocal search for the defect's structures."]}}